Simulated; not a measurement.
{"formula": "LiAlSi2O6", "space_group": "P2_1/c", "property": "Bader charges", "method": {"name": "r²SCAN, with Bader's analysis of the density", "program": "our DFT code", "known_error": "In our tests on over 100 crystals, our DFT code's and VASP's mean charges of an element differed by 0.01 e in the median, and by about 0.3 e at most, in perchlorates, where our DFT code's match a calculation with all the electrons."}, "notes": ["A Bader charge is not an oxidation state: in a salt it's usually smaller, and in an alloy it also counts how the atoms share the space.", "Our own script averages the atoms' charges, and gives any maximum of the density on a bond between two like atoms of a non-metal or metalloid to those atoms.", "The remaining notes are on the crystal's structure and ground state.", "The gap in r²SCAN is typically 20 to 30% too narrow, by our tests."], "values": {"mean_charges_e": {"Li": 0.91, "Al": 2.61, "Si": 3.34, "O": -1.7}, "mean_basin_volumes_Å3": {"Li": 3.3, "Al": 3.2, "Si": 2.7, "O": 14.1}}, "structure": {"cell": {"a": 9.076, "b": 8.437, "c": 5.166, "beta": 102.69}, "sites": [["Li", "4e", 0.2485, 0.0136, 0.4824], ["Al", "4e", 0.2499, 0.6548, 0.4784], ["Si", "4e", 0.0484, 0.1577, 0.8086], ["Si", "4e", 0.453, 0.1574, 0.2249], ["O", "4e", 0.1079, 0.2195, 0.1113], ["O", "4e", 0.1219, 0.5108, 0.2761], ["O", "4e", 0.1375, 0.669, 0.7565], ["O", "4e", 0.3616, 0.67, 0.2023], ["O", "4e", 0.3826, 0.515, 0.6721], ["O", "4e", 0.3912, 0.2211, 0.48]], "relaxed_in": "r²SCAN", "starting_structure": "a calculated one from the Materials Project"}, "ground_state": {"method": "r²SCAN", "program": "our DFT code", "energy_above_hull_meV_per_atom": 7, "magnetic_order": "none"}, "run_times": {"this_property": ["Our DFT code, r²SCAN single point with Bader charges (40 atoms, 112 k-points): 24 s on 16 vCPUs (AMD EPYC)."]}}